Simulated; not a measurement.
{"formula": "Pb4(CO3)Cl6·H2O", "space_group": "P2_1/m", "property": "pair of antisites", "of": {"defect": "Cl and O on each other's sites", "charge": 0}, "method": {"name": "r²SCAN+rVV10 supercell, relaxed in a fixed cell", "program": "dft", "known_error": "It wasn't checked against measurement; in our tests larger cells changed it by up to 0.52 eV, and may change it by more where the two atoms aren't neighbours or leave their sites."}, "notes": ["Two nearby atoms of unlike elements, from among Cl and O, were exchanged in a supercell of 102 atoms that repeats every 10.1 Å, and all atoms were relaxed in the fixed cell.", "Only the neutral defect was calculated, though in a crystal with a gap a charged one may cost less.", "An element's sites are numbered in the order in which the structure lists them.", "The values leave out spin–orbit coupling.", "The remaining notes are on the crystal's structure and ground state.", "The gap in r²SCAN+rVV10 is typically 20 to 30% too narrow, by our tests.", "With spin–orbit coupling a gap in r²SCAN+rVV10 is usually too narrow, so it needn't be nearer the real one than the gap without."], "values": {"energy_to_exchange_two_nearby_atoms_eV": 2.29}, "structure": {"cell": {"a": 4.176, "b": 9.162, "c": 16.496, "beta": 91.68}, "sites": [["Pb", "2e", 0.2406, 0.25, 0.4631], ["Pb", "2e", 0.2498, 0.25, 0.9856], ["Pb", "4f", 0.3065, 0.5119, 0.7675], ["H", "4f", 0.258, 0.6667, 0.3976], ["C", "2e", 0.9097, 0.25, 0.7446], ["O", "2e", 0.173, 0.25, 0.7883], ["O", "2e", 0.7466, 0.25, 0.5655], ["O", "4f", 0.2094, 0.6273, 0.2788], ["Cl", "2e", 0.2143, 0.25, 0.2821], ["Cl", "2e", 0.7576, 0.25, 0.1043], ["Cl", "4f", 0.2606, 0.5495, 0.0863], ["Cl", "4f", 0.2666, 0.5296, 0.5869]], "relaxed_in": "r²SCAN+rVV10", "starting_structure": "a measured one from the Crystallography Open Database"}, "ground_state": {"method": "r²SCAN+rVV10", "program": "dft", "energy_above_hull_meV_per_atom": 0, "magnetic_order": "none"}, "notes_on_the_results": {"notes": ["The cheapest pair is Cl2–O2 (7.37 Å), whose exchange takes 2.29 eV.", "The mean distance to the atoms that were nearest to each site goes from 2.96 to 2.40 Å with O on Cl2's site (4 Pb, which end at 2.33 to 2.58 Å) and from 0.98 to 1.90 Å with Cl on O2's site (2 H). The distances that shorten by 0.4 Å or more, to under 3.6 Å, are 2 H–O from 2.00 to 1.01 Å, 1 O–Pb from 3.06 to 2.33 Å, 2 O–Pb from 2.86 to 2.35 Å, 1 Cl–Pb from 3.48 to 2.92 Å, 1 O–Pb from 3.06 to 2.58 Å, 1 Pb–Pb from 4.18 to 3.59 Å and 8 more, which may include new bonds. In all, 1 Pb and 2 H move by 0.8 to 1.1 Å.", "The crystal's gap in r²SCAN+rVV10 is 3.93 eV, and the swap leaves no level deep in it, and no free electrons or holes.", "A learned potential (PET-OMat) finds the crystal itself ready to distort, which may be its own error, so DFT started from the undistorted crystal. Other minima weren't looked for, and one may be lower. Also relaxed: Cl2–O1 (4.92 Å), 0.20 eV higher; Cl2–O2 (7.47 Å), 0.27 eV higher; Cl2–O3 (5.09 Å), 0.35 eV higher; Cl2–O2 (7.61 Å), 0.42 eV higher; Cl2–O3 (4.85 Å), 0.54 eV higher; Cl2–O1 (5.54 Å), 0.56 eV higher; Cl4–O2 (3.28 Å), 0.70 eV higher; Cl4–O2 (3.37 Å), 0.75 eV higher; Cl4–O2 (3.22 Å), 0.80 eV higher; Cl1–O3 (3.46 Å), 0.81 eV higher; Cl4–O1 (4.22 Å), 0.84 eV higher; Cl1–O2 (5.12 Å), 0.88 eV higher; and 9 more. The relaxation kept any symmetry that the pair has, which may be all that stops its atoms from going back."]}, "run_times": {"this_property": ["The learned potential PET-OMat, relaxations of a supercell with an antisite pair (102 atoms, 22 defect positions): 2.2 min on 16 vCPUs (Intel Xeon).", "r²SCAN+rVV10 relaxation in a fixed cell, 23 runs (102 atoms, 4 k-points): from 62 s (8 steps) to 2.9 min (20 steps) on 16 vCPUs (AMD EPYC), summing to 37 min.", "r²SCAN+rVV10 single point, 46 runs: from 14 s (34 atoms, 36 k-points) to 56 s (102 atoms, 4 k-points, spin-polarised) on 16 vCPUs (AMD EPYC), summing to 33 min.", "r²SCAN+rVV10 single point (34 atoms, 12 k-points): 19 s on 4 vCPUs (AMD EPYC).", "Together these used 19 vCPU-hours.", "Its runs, timed or not, include those on the perfect crystal."]}}